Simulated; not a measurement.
{"formula": "Al17O21N3", "space_group": "P1", "property": "point defect", "of": {"defect": "O vacancy", "site": ["O", "1a", 0.8399, 0.5764, 0.8219]}, "method": {"name": "DD-RSH-CAM supercell at one k-point, with the atoms held where r²SCAN left them after a search in PBEsol, and corrected for its size", "program": "VASP 6.6.1, with our DFT code for the band gap and the permittivities, and pydefect 0.10.1 for the correction", "known_error": "Seven anion vacancies' levels were 0.2 eV from measured ones on average."}, "notes": ["In our tests on nine oxides of Zn, Cd or main-group metals, DD-RSH-CAM's gap was always wider than the measured one, by 0.7 eV on average. So this gap may be too wide, and levels may lie nearer one edge or both than is given.", "The remaining notes are on the crystal's structure and ground state.", "The gap in r²SCAN is typically 20 to 30% too narrow, by our tests."], "caution": "Some of these results are doubtful; see the notes after them.", "values": {"host_band_gap_eV": 7.53, "stable_charges": [2, 1, 0], "further_charges_may_be_stable": true, "transition_levels": [{"charges": "+2/+1", "above_valence_band_eV": 3.4, "below_conduction_band_eV": 4.13}, {"charges": "+1/0", "above_valence_band_eV": 3.87, "below_conduction_band_eV": 3.66}]}, "structure": {"cell": {"a": 5.656, "b": 7.923, "c": 9.643, "alpha": 66.24, "beta": 73, "gamma": 89.6}, "sites": [["Al", "1a", 0, 0, 0], ["Al", "1a", 0.0035, 0.9971, 0.5058], ["Al", "1a", 0.0824, 0.7012, 0.8335], ["Al", "1a", 0.1705, 0.1707, 0.6706], ["Al", "1a", 0.1809, 0.6571, 0.1637], ["Al", "1a", 0.2632, 0.6252, 0.5082], ["Al", "1a", 0.3358, 0.3366, 0.8489], ["Al", "1a", 0.3517, 0.3309, 0.3306], ["Al", "1a", 0.419, 0.0327, 0.1677], ["Al", "1a", 0.5026, 0.9963, 0.5072], ["Al", "1a", 0.5951, 0.9652, 0.8413], ["Al", "1a", 0.6521, 0.6619, 0.6833], ["Al", "1a", 0.6692, 0.6589, 0.1627], ["Al", "1a", 0.744, 0.3687, 0.505], ["Al", "1a", 0.8243, 0.3295, 0.8465], ["Al", "1a", 0.8287, 0.8228, 0.3447], ["Al", "1a", 0.9233, 0.294, 0.1779], ["O", "1a", 0.0096, 0.2475, 0.0021], ["O", "1a", 0.0145, 0.2391, 0.5029], ["O", "1a", 0.1456, 0.904, 0.1723], ["O", "1a", 0.1682, 0.4164, 0.1891], ["O", "1a", 0.1678, 0.4046, 0.6833], ["O", "1a", 0.1694, 0.9242, 0.6612], ["O", "1a", 0.3206, 0.089, 0.843], ["O", "1a", 0.3272, 0.0814, 0.3427], ["O", "1a", 0.338, 0.5754, 0.8327], ["O", "1a", 0.3429, 0.5828, 0.3256], ["O", "1a", 0.4944, 0.7577, 0.0202], ["O", "1a", 0.504, 0.2407, 0.9958], ["O", "1a", 0.6619, 0.4175, 0.6837], ["O", "1a", 0.6679, 0.4205, 0.1813], ["O", "1a", 0.6804, 0.9111, 0.6662], ["O", "1a", 0.6897, 0.9046, 0.1726], ["O", "1a", 0.8415, 0.0676, 0.3468], ["O", "1a", 0.8399, 0.5764, 0.8219], ["O", "1a", 0.8477, 0.5951, 0.326], ["O", "1a", 0.9982, 0.7589, 0.5003], ["O", "1a", 1.0001, 0.7455, 0.0138], ["N", "1a", 0.4823, 0.2355, 0.5063], ["N", "1a", 0.5239, 0.7585, 0.506], ["N", "1a", 0.8615, 0.0944, 0.8359]], "relaxed_in": "r²SCAN", "starting_structure": "a calculated one from the Materials Project"}, "ground_state": {"method": "r²SCAN", "program": "our DFT code", "energy_above_hull_meV_per_atom": 52, "magnetic_order": "none"}, "notes_on_the_results": {"notes": ["Charges from +2 to 0 were calculated, in a supercell of 82 atoms whose images lie 9.6 Å apart. There, at one mean-value k-point, away from Γ, VASP relaxed eight defect structures with PBEsol, and then, with r²SCAN, the best at each charge that the defect held. A relaxation stops, often at its first step in the second functional, once it is predicted to gain under 4 meV more in the first or 8 meV in the second, and that gain is counted. One that runs out of steps may have up to 50 meV left. The size correction (after Kumagai and Oba) uses a static permittivity of 8.9 to 9.5 by axis. Of three sites it is on the one that is lowest at a charge of +2, by 0.68 and 1.13 eV in PBEsol. Its other charges were started only there, and on another site its levels may differ. Of the 21 sites that O has, only three were calculated.", "VASP then ran DD-RSH-CAM on three of the defect's structures and on the perfect cell, with the atoms held. Those are the states that were stable in r²SCAN or might become so, and the hybrid hasn't tested any other charge. The valence-band top is the perfect cell's highest level, moved by r²SCAN's step from its k-point to the true top, and the gap of 7.5 eV is DD-RSH-CAM's by our DFT code. DD-RSH-CAM's share of exact exchange falls from 100% at short range to 32% at long range, which is the inverse of the crystal's electronic permittivity, and is half way between at 0.3 Å.", "As the Fermi level rises through the gap, the defect's charge seems to go from +2 to +1, then 0. (+2/+1) lies 3.40 eV above the valence-band top and 4.13 eV below the conduction-band bottom. (+1/0) lies 3.87 eV above the valence-band top and 3.66 eV below the conduction-band bottom. No negative state was found to be stable in the gap.", "Counting from the valence-band top, the study from r²SCAN's energies, in HSE06's gap of 5.9 eV, has (+2/+1) at 2.20 eV; (+1/0) at 2.80 eV. That puts (+2/+1) 3.67 eV and (+1/0) 3.06 eV below HSE06's conduction-band bottom.", "At a charge of +2, its 3 nearest Al (at first 1.75 to 1.87 Å away) move by 0.2 to 0.7 Å outwards. At a charge of +1, with one unpaired electron and 35% of the atoms' spin on one Al, its 3 nearest Al (at first 1.75 to 1.87 Å away) move about 0.1 Å outwards. At a charge of 0, its 3 nearest Al (at first 1.75 to 1.87 Å away) move by up to 0.2 Å inwards.", "No run was made at a negative charge, since the search stops where PBEsol shows no level of the defect's own for more electrons, so such a state isn't ruled out.", "The study in r²SCAN has these doubts, which the hybrid hasn't tested. A separate search, for the crystal's doping limits, found this defect lower, with a formation energy at the valence-band top of −3.70 eV at a charge of +3, though perhaps on another site. So a stable charge or a level may be missing or wrong here."]}, "run_times": {"this_property": ["Our DFT code, r²SCAN DFPT permittivity and Born charges with their ground state (41 atoms, 36 k-points, further k-points of its own for the field's response): 34 s on 16 vCPUs (AMD EPYC).", "Our DFT code, RPA@r²SCAN dielectric matrix at one q-point with its ground state (41 atoms, 2 k-points, 1,565 empty bands, 150 eV screening cutoff): 59 s on 16 vCPUs (AMD EPYC).", "Our DFT code, DD-RSH-CAM single point (41 atoms, 16 k-points): 2.7 min on 16 vCPUs (Intel Xeon).", "Our DFT code, DD-RSH-CAM's screened stand-in single point with band energies (41 atoms, 16 k-points, bands at 2 k-points): 3.5 min on 16 vCPUs (AMD EPYC).", "Our DFT code, r²SCAN single point (41 atoms, 36 k-points): 31 s on 4 vCPUs (Intel Xeon 6975P-C).", "Our DFT code, HSE06 single point with band energies (41 atoms, 16 k-points, bands at 2 k-points): 3.2 min on 16 vCPUs (AMD EPYC).", "Our DFT code, r²SCAN single point with band energies (41 atoms, 54 k-points, bands at 4 k-points): 38 s on 4 vCPUs (AMD EPYC 9R45).", "Our DFT code, r²SCAN DFPT Γ-point phonons, permittivity and Born charges with their ground state (41 atoms, 36 k-points, further k-points of its own for the field's response): 2.4 min on 16 vCPUs (AMD EPYC).", "pydefect, finite-size charge corrections, 10 runs: 2 to 3 s each on 4 vCPUs, summing to 23 s.", "Its runs, timed or not, include those on the perfect crystal, and the semilocal search for the defect's structures."]}}